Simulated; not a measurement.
{"property": "formation energy and charge levels of a defect in a 2D semiconductor or insulator", "host": "monolayer WSe₂ (2H) under 2% biaxial tension", "formula": "WSe2", "defect": "Re on a site of W", "symbol": "Re_W", "series": ["Atoms on a site of W, in monolayer WSe₂ under 2% biaxial tension, with what is put in changing", "Re_W in monolayer WSe₂, with the biaxial strain changing"], "method": "Plane-wave PAW DFT in our DFT code, on a free-standing monolayer that repeats only in its plane, with no symmetry and no vibrations. r²SCAN+rVV10 made 56 rough relaxations in a cell of 48 sites at one k-point, from different sites, remade bonds, random moves and net spins, and from the lowest neutral shapes among 120 relaxations in the learned potential PET-MAD and in another. r²SCAN+rVV10 relaxed the lowest few at each charge in the main cell of 108 sites at Γ, and HSE06, which has no dispersion here, relaxed the lowest few of those, and each charge's shape at the next. r²SCAN+rVV10 also tried HSE06's lowest. rev-vdW-DF2 relaxed only r²SCAN+rVV10's lowest, or failing that HSE06's. Each of these three functionals has its own lattice, which is strained and held. Forces were brought under 0.025 eV/Å. The charges from −2 to +2 were tried. The screened hybrid is a single point on HSE06's structure. It is r²SCAN with a share of exact exchange that follows the sheet's calculated screening, from 6% at short range to 100% at long range. Spin–orbit coupling is only in the values that name it, which are single points with any moment along the normal. Each listed charge's lowest state in the main cell was tested by our DFT code's search for lower electronic states. A charged cell is corrected to a lone defect by our own form of the dielectric-slab correction (after Komsa and others, Phys. Rev. X 4, 031044), with r²SCAN+rVV10's static polarisabilities and the far atoms' potentials.", "lab_check_and_known_error": "This kind missed its lab check for levels, sites and ionisation energies, and passed it for the type of doping. The levels were measured by tunnelling in Mo and W dichalcogenides on substrates, while these sheets are free, and are themselves uncertain by 0.1 to 0.35 eV. With spin–orbit shifts added, HSE06's one-electron levels missed 21 measured depths by 0.30 eV on average (14% of the gap, against a mark of 10%), mostly by being shallower, and ordered 87% of clearly different pairs rightly. Its charge transition levels missed 12 by 0.29 eV (15%), the screened hybrid's by 0.27 (14%), and both ordered only 55% rightly. HSE06 had the measured type of doping in 24 of 26 cases, and the site, shape or spin in 10 of 14, some of them measured on thicker crystals, and two hosts' ionisation energies missed by 3% on average. Before doubtful measurements were set aside those were 25 of 29, 10 of 15 and, for three hosts, 6%. No formation energy was checked against a measurement. In r²SCAN+rVV10, and mostly in Mo and W dichalcogenides, a cell about twice as large moved formation energies and levels by 0.02 eV on average (under 1% of the mean energy or gap), though a shallow carrier's can move by 0.2. In that functional VASP repeated 49 formation energies to 0.02 eV on average (0.7% of their mean size), and 99 levels to under 0.01 eV (0.3% of the gap). In 59 cases from across this kind, a search with three times the starts found an HSE06 state that was over 0.1 eV lower (4% of a typical gap) at 10 of 195 charges, by up to 0.85 eV, though at none in a Mo or W dichalcogenide.", "definitions": "A defect counts as named while its guests stay near their sites and no other atom leaves its own by most of a bond. Other defects of the same atoms, such as swaps, weren't searched in full. Charge transition levels are thermodynamic, between the lowest shapes and spins found at each charge, and include the weakly screened energy of charging a sheet in vacuum. Of the band gaps, only the screened hybrid's and G₀W₀'s have that energy too, so a level just beyond another method's edge (a negative depth) can be inside a free sheet's gap. The screened hybrid's depths can be a few tenths of an eV too large, as its gap is mostly wider than G₀W₀'s and lacks spin–orbit coupling. A substrate or a dielectric would narrow the gap, and make donors and acceptors shallower. A carrier spreads over the cell if its mean weight on the outer half of the atoms is over 60% of that on all. A charge that is only such a carrier isn't counted, and a method that doesn't hold a charge has no value for its levels. A defect that is positive at mid-gap acts as a donor, and one that is negative as an acceptor, while a neutral one may still be a deep trap. There two charges are given where a level lies within 0.1 eV, and a neutral defect's spread carrier counts as given up. The screening length is 2π times the in-plane polarisability. One-electron levels are Kohn–Sham eigenvalues above that method's valence band, aligned by the far atoms with no charge correction. They're among the ten bands on either side of the last filled one, less those that spread over the cell. Without spin or spin–orbit coupling each holds two electrons. HSE06's solid reservoirs have r²SCAN+rVV10's cells, which are scaled to its own minimum unless they hold layers, chains or molecules. In a limit that is rich in one of the host's elements, the monolayer sets the other's, and no further compound is considered. A method in which the monolayer is unstable against its elements has no such limits. Heights count from the bent sheet, and nearest atoms are in Å from the defect's middle, with z along the normal. Moments are Hirshfeld's. A small v is a vacancy.", "notes": ["HSE06 suits metals poorly, so its formation energies that rest on metallic Re are less sure, though the levels don't rest on that. In HSE06, r²SCAN+rVV10 and rev-vdW-DF2 that metal has a cohesion of about 6.8, 8.0 and 8.1 eV an atom.", "At the charge +2, r²SCAN+rVV10 didn't hold a further hole at the defect.", "At the charge -2, r²SCAN+rVV10 didn't hold a further electron at the defect.", "In the screened hybrid the charge -1 is stable over less than 0.15 eV, which is within the method's error."], "host_values": {"lattice_constants_Å": {"HSE06": [3.353], "r²SCAN+rVV10": [3.365], "rev-vdW-DF2": [3.37]}, "bonds_in_HSE06_Å": {"W–Se": [2.54]}, "band_gap_eV": {"HSE06": 1.79, "screened hybrid": 2.29, "r²SCAN+rVV10": 1.46, "rev-vdW-DF2": 1.37, "r²SCAN+rVV10 with spin–orbit coupling": 1.17}, "valence_band_from_the_vacuum_eV": {"HSE06": -5.56, "screened hybrid": -5.84, "r²SCAN+rVV10": -5.44, "rev-vdW-DF2": -5.41, "r²SCAN+rVV10 with spin–orbit coupling": -5.17}, "static_screening_length_in_r²SCAN+rVV10_Å": 45.5, "formation_energy_eV_per_formula_unit": {"HSE06": -1.91, "r²SCAN+rVV10": -1.59, "rev-vdW-DF2": -1.45}}, "formation_energy_when_neutral_eV": {"from hcp Re and bcc W": {"HSE06": 1.44, "r²SCAN+rVV10": 1.48, "rev-vdW-DF2": 1.48}, "on the two limits": "They are lower bounds, since a guest's own compounds with the host's elements may form first, which can raise them by several eV.", "W-rich, with Re from hcp Re": {"HSE06": 1.44, "r²SCAN+rVV10": 1.48, "rev-vdW-DF2": 1.48}, "Se-rich, with Re from hcp Re": {"HSE06": -0.47, "r²SCAN+rVV10": -0.1, "rev-vdW-DF2": 0.03}}, "charge_with_the_Fermi_level_at_mid_gap": {"HSE06": "+1", "screened hybrid": "+1", "r²SCAN+rVV10": "+1", "rev-vdW-DF2": "+1"}, "charges_stable_within_the_gap": {"HSE06": [1, 0], "screened hybrid": [1, 0, -1]}, "charge_transition_levels": [{"transition": "(+1/0)", "from_the_vacuum_eV": {"HSE06": -4.48, "screened hybrid": -4.49, "r²SCAN+rVV10": -4.53, "rev-vdW-DF2": -4.56, "r²SCAN+rVV10 with spin–orbit coupling": -4.54}, "above_the_valence_band_eV": {"HSE06": 1.08, "screened hybrid": 1.35, "r²SCAN+rVV10": 0.91, "rev-vdW-DF2": 0.85, "r²SCAN+rVV10 with spin–orbit coupling": 0.63}, "below_the_conduction_band_eV": {"HSE06": 0.71, "screened hybrid": 0.94, "r²SCAN+rVV10": 0.54, "rev-vdW-DF2": 0.52, "r²SCAN+rVV10 with spin–orbit coupling": 0.53}}, {"transition": "(0/-1)", "from_the_vacuum_eV": {"HSE06": -3.68, "screened hybrid": -3.67, "r²SCAN+rVV10": -3.74, "rev-vdW-DF2": -3.79, "r²SCAN+rVV10 with spin–orbit coupling": -3.75}, "above_the_valence_band_eV": {"HSE06": 1.88, "screened hybrid": 2.17, "r²SCAN+rVV10": 1.7, "rev-vdW-DF2": 1.61, "r²SCAN+rVV10 with spin–orbit coupling": 1.42}, "below_the_conduction_band_eV": {"HSE06": -0.09, "screened hybrid": 0.11, "r²SCAN+rVV10": -0.25, "rev-vdW-DF2": -0.25, "r²SCAN+rVV10 with spin–orbit coupling": -0.25}}], "agreement_of_the_methods": "HSE06, r²SCAN+rVV10 and rev-vdW-DF2 agree on the sign of the formation energy from the elements, and span 0.04 eV, or 3% of the largest. HSE06, screened hybrid, r²SCAN+rVV10 and rev-vdW-DF2 agree on its charge at mid-gap. From the vacuum, the 4 functionals' (+1/0) levels span 0.08 eV, or 4% of HSE06's gap. From the vacuum, the 4 functionals' (0/-1) levels span 0.12 eV, or 7% of HSE06's gap.", "states": [{"charge": 1, "method": "HSE06", "net_spin_μB": 0, "structure": "One Re lies on a site of W, with 6 Se at 2.51 Å and 6 W at 3.35 Å.", "Bader_charges_e": ["Re +0.68"], "one_electron_levels_in_the_gap_eV": {"HSE06": ["1.59: empty, 70% on W, 17% on Se, 13% on Re"], "r²SCAN+rVV10 with spin–orbit coupling": ["0.97 (×2): empty"]}, "charge_correction_eV": 0.71, "nearest_atoms": ["Re 0.00 0.00 0.00", "Se -1.66 -0.96 1.62", "Se 0.00 1.92 1.62", "Se -1.66 -0.96 -1.62", "Se 0.00 1.92 -1.62", "Se 1.66 -0.96 1.62", "Se 1.66 -0.96 -1.62", "W -3.35 0.00 0.00", "W -1.68 -2.90 0.00", "W -1.67 2.90 0.00", "W 1.67 2.90 0.00", "W 1.68 -2.90 0.00", "W 3.35 0.00 0.00"]}, {"charge": 0, "method": "HSE06", "net_spin_μB": 1, "structure": "One Re lies 0.17 Å sideways from a site of W, with 6 Se at 2.48 (×2) and 2.53 (×4) Å and 6 W at 3.23 (×2), 3.34 (×2) and 3.57 (×2) Å.", "largest_moments_μB": ["Re 0.51", "W 0.18", "W 0.18", "W 0.05"], "Bader_charges_e": ["Re +0.71"], "one_electron_levels_in_the_gap_eV": {"HSE06": ["0.91: up, filled, 49% on W, 28% on Se, 23% on Re"], "r²SCAN+rVV10 with spin–orbit coupling": ["0.83: filled"]}, "nearest_atoms": ["Re 0.00 0.00 0.00", "Se 1.61 -1.14 -1.58", "Se 1.61 -1.14 1.59", "Se -1.61 -1.14 -1.59", "Se -1.61 -1.14 1.59", "Se 0.00 1.84 1.66", "Se 0.00 1.84 -1.66", "W -1.66 2.77 0.00", "W 1.66 2.77 0.00", "W 3.34 -0.17 0.00", "W -3.34 -0.17 0.00", "W 1.67 -3.15 0.00", "W -1.67 -3.15 0.00"], "next_states_found": [{"higher_by_eV": {"HSE06": 0.06}, "net_spin_μB": 1, "structure": "One Re lies on a site of W, with 6 Se at 2.51 Å and 6 W at 3.38 Å."}]}, {"charge": -1, "method": "HSE06", "net_spin_μB": 0, "structure": "One Re lies 0.32 Å sideways from a site of W, with 6 Se at 2.45 (×2) and 2.55 (×4) Å and 4 W at 3.10 (×2) and 3.33 (×2) Å.", "Bader_charges_e": ["Re +0.66"], "one_electron_levels_in_the_gap_eV": {"HSE06": ["0.10: filled, 60% on W, 28% on Se, 12% on Re", "1.07: filled, 45% on W, 28% on Re, 27% on Se"], "r²SCAN+rVV10 with spin–orbit coupling": ["0.91 (×2): filled"]}, "charge_correction_eV": 0.72, "nearest_atoms": ["Re 0.00 0.00 0.00", "Se -0.35 2.00 -1.54", "Se -1.91 -0.70 -1.54", "Se -0.35 2.00 1.54", "Se -1.91 -0.70 1.54", "Se 1.52 -0.88 1.72", "Se 1.52 -0.88 -1.71", "W 1.47 -2.74 0.00", "W 3.10 0.10 0.00", "W -1.93 -2.71 0.00", "W 1.38 3.03 0.00", "W -2.09 3.13 0.00", "W -3.75 0.25 0.00"]}], "run_times": ["r²SCAN+rVV10 single point in our DFT code (48 atoms): 22 s on 4 vCPUs (AMD EPYC).", "r²SCAN+rVV10 rough relaxations of the search, up to eight in turn, in our DFT code, 16 runs (48 atoms): 83 to 2,162 s each on 4 vCPUs (AMD EPYC, Intel Xeon).", "relaxations with a learned potential, and not DFT (48 atoms): 8 s on one shared H100.", "relaxations with the learned potential PET-MAD, and not DFT (48 atoms): 80 s on 16 vCPUs (AMD EPYC).", "r²SCAN+rVV10 single point in our DFT code, 5 runs (108 atoms): 34 to 66 s each on 16 vCPUs (AMD EPYC, Intel Xeon).", "r²SCAN+rVV10 relaxation in our DFT code, 9 runs (108 atoms): 120 to 1,710 s each on 16 vCPUs (AMD EPYC, Intel Xeon).", "HSE06 single point in our DFT code (108 atoms): 14 s on one H200.", "HSE06 relaxation in our DFT code, 7 runs (108 atoms): 13 to 21 s each on one H100.", "HSE06 search for a lower electronic state in our DFT code, 3 runs (108 atoms): 42 to 92 s each on one H100.", "r²SCAN+rVV10 search for a lower electronic state in our DFT code, 3 runs (108 atoms): 262 to 681 s each on 16 vCPUs (AMD EPYC).", "screened hybrid single point in our DFT code (108 atoms): 32 s on one H200.", "screened hybrid single point with a search for a lower electronic state in our DFT code, 3 runs (108 atoms): 48 to 103 s each on one H100.", "rev-vdW-DF2 single point in our DFT code (108 atoms): 33 s on 16 vCPUs (AMD EPYC).", "rev-vdW-DF2 relaxation with a search for a lower electronic state in our DFT code, 3 runs (108 atoms): 71 to 158 s each on 16 vCPUs (AMD EPYC, Intel Xeon).", "r²SCAN+rVV10 spin–orbit single point in our DFT code (108 atoms): 16 s on one H200.", "r²SCAN+rVV10 spin–orbit single point with a search for a lower electronic state in our DFT code, 3 runs (108 atoms): 23 to 45 s each on one H100."]}